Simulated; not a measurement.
{"formula": "C8H7ClO2Ru", "space_group": "P2_1/c", "property": "Bader charges", "method": {"name": "r²SCAN+rVV10, with Bader's analysis of the density", "program": "our DFT code", "known_error": "In our tests on over 100 crystals, our DFT code's and VASP's mean charges of an element differed by 0.01 e in the median, and by about 0.3 e at most, in perchlorates, where our DFT code's match a calculation with all the electrons."}, "notes": ["Sites are numbered by element in the order of the structure's list, and are given only where an element's atoms differ by 0.05 e or more.", "A Bader charge is not an oxidation state: in a salt it's usually smaller, and in an alloy it also counts how the atoms share the space.", "Our own script averages the atoms' charges, and gives any maximum of the density on a bond between two like atoms of a non-metal or metalloid to those atoms.", "The remaining notes are on the crystal's structure and ground state.", "In a crystal of molecules, the gap in r²SCAN+rVV10 was typically 35 to 45% narrower than by G₀W₀ in our tests."], "values": {"mean_charges_e": {"Ru": 0.93, "H": 0.1, "C": 0.17, "O": -1.2, "Cl": -0.59}, "charges_of_unlike_sites_e": {"H1": 0.12, "H2": 0.06, "H3": 0.15, "H4": 0.05, "H5": 0.04, "H6": 0.11, "H7": 0.13, "C1": 1.02, "C2": 1.01, "C3": -0.13, "C4": -0.14, "C5": 0.01, "C6": -0.15, "C7": -0.16, "C8": -0.07}, "mean_basin_volumes_Å3": {"Ru": 15.6, "H": 6.4, "C": 10.6, "O": 19.7, "Cl": 30.5}}, "structure": {"cell": {"a": 8.228, "b": 9.924, "c": 11.549, "beta": 111.76}, "sites": [["Ru", "4e", 0.2196, 0.2061, 0.495], ["H", "4e", 0.1805, 0.0009, 0.981], ["H", "4e", 0.2387, 0.7618, 0.7634], ["H", "4e", 0.2772, 0.1197, 0.8081], ["H", "4e", 0.3215, 0.6083, 0.8407], ["H", "4e", 0.3969, 0.6709, 0.7254], ["H", "4e", 0.3854, 0.0993, 0.2077], ["H", "4e", 0.4603, 0.7023, 0.0711], ["C", "4e", 0.0136, 0.2346, 0.5234], ["C", "4e", 0.1035, 0.1077, 0.3497], ["C", "4e", 0.2799, 0.0775, 0.9989], ["C", "4e", 0.3307, 0.1411, 0.907], ["C", "4e", 0.3557, 0.6988, 0.8016], ["C", "4e", 0.3878, 0.1298, 0.1186], ["C", "4e", 0.4701, 0.2672, 0.47], ["C", "4e", 0.4934, 0.7241, 0.3997], ["O", "4e", 0.0373, 0.4511, 0.7585], ["O", "4e", 0.1088, 0.7356, 0.4572], ["Cl", "4e", 0.289, 0.0023, 0.6164]], "relaxed_in": "r²SCAN+rVV10", "starting_structure": "a measured one from the Crystallography Open Database"}, "ground_state": {"method": "r²SCAN+rVV10", "program": "our DFT code", "energy_above_hull_meV_per_atom": 187, "magnetic_order": "none"}, "notes_on_the_results": {"notes": ["The remaining notes are on the crystal's structure and ground state.", "Its volume ends 6% smaller than in the measured structure from which it began. The calculation leaves out thermal and zero-point expansion."]}, "run_times": {"this_property": ["Our DFT code, r²SCAN+rVV10 single point with Bader charges (76 atoms, 48 k-points): 71 s on 16 vCPUs (Intel Xeon)."]}}